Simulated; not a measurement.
{"formula": "Na5InBr6", "space_group": "C2/m", "property": "electric field gradients and quadrupole couplings", "method": {"name": "r²SCAN+rVV10", "program": "dft", "known_error": "In our tests on 74 crystals, 83 quadrupole couplings of various elements lay typically 10% from the measured ones, and within 25% four times in five, though small ones can be far off."}, "notes": ["The gradients are for atoms at rest. Vzz is the tensor's principal value of largest size. A coupling is the size of eQVzz/h, for the isotope's tabulated quadrupole moment Q (Stone, IAEA, INDC(NDS)-0833, 2021). A site's number counts its element's sites in the structure's order.", "Spin–orbit coupling is left out, which can move the gradients at and beside In. In our tests it moved some heavy elements' by next to nothing, and Bi's in Bi₂Se₃ by over half.", "The remaining notes are on the crystal's structure and ground state.", "The gap of a halide in r²SCAN+rVV10 is typically 25 to 35% too narrow, by our tests."], "structure": {"cell": {"a": 7.413, "b": 12.821, "c": 7.378, "beta": 109.71}, "sites": [["Na", "2a", 0, 0, 0], ["Na", "4g", 0, 0.3385, 0], ["Na", "4h", 0, 0.1681, 0.5], ["In", "2d", 0, 0.5, 0.5], ["Br", "4i", 0.2348, 0, 0.763], ["Br", "8j", 0.2357, 0.1769, 0.241]], "relaxed_in": "r²SCAN+rVV10", "starting_structure": "a calculated one from the Alexandria database"}, "values": {"sites": {"Na1": {"Vzz_1e21_V_per_m2": -0.59, "asymmetry": 0.52, "isotope": "23Na", "quadrupole_coupling_size_MHz": 1.48, "highest_NQR_line_MHz": 0.774}, "Na2": {"Vzz_1e21_V_per_m2": 0.36, "asymmetry": 0.14, "isotope": "23Na", "quadrupole_coupling_size_MHz": 0.916, "highest_NQR_line_MHz": 0.459}, "Na3": {"Vzz_1e21_V_per_m2": -0.134, "asymmetry": 0.6, "isotope": "23Na", "quadrupole_coupling_size_MHz": 0.338, "highest_NQR_line_MHz": 0.179}, "In": {"Vzz_1e21_V_per_m2": 0.76, "asymmetry": 0.38, "isotope": "115In", "quadrupole_coupling_size_MHz": 14.1, "highest_NQR_line_MHz": 2.32}, "Br1": {"Vzz_1e21_V_per_m2": -1.68, "asymmetry": 0.09, "Vzz_axis": "along b", "isotope": "79Br", "quadrupole_coupling_size_MHz": 12.5, "highest_NQR_line_MHz": 6.28}, "Br2": {"Vzz_1e21_V_per_m2": 1.65, "asymmetry": 0.29, "Vzz_axis": "at 26° to its shortest bond (to Na)", "isotope": "79Br", "quadrupole_coupling_size_MHz": 12.3, "highest_NQR_line_MHz": 6.25}}}, "ground_state": {"method": "r²SCAN+rVV10", "program": "dft", "energy_above_hull_meV_per_atom": 31, "magnetic_order": "none"}, "notes_on_the_results": {"notes": ["By Löwdin's projections, Br1's p orbital along the axis of Vzz holds 1.91 electrons, and the two across it 1.88 each on average; Br2's p orbital along the axis of Vzz holds 1.86 electrons, and the two across it 1.91 each on average. These counts move charge from anions to cations, so they compare only between sites with like neighbours, and to about 0.03 electron. In our tests an imbalance of under 0.2 electron followed the gradient poorly."]}, "run_times": {"this_property": ["r²SCAN+rVV10 single point with electric field gradients (12 atoms, 5×5×5 k-mesh): 11 s on 16 vCPUs (Intel Xeon).", "r²SCAN+rVV10 single point (12 atoms, 5×5×5 k-mesh): 13 s on 16 vCPUs (Intel Xeon).", "Together these used 6.4 vCPU-minutes."]}}